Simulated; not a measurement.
{"material": "amorphous SiO₂/largely crystalline HfO₂ with an oxide layer of 50% Be and 50% P", "family": "dipole layers between amorphous silica and largely crystalline hafnia", "design": {"dopant": "Be", "codopant": "P", "share": 50}, "added_cations_1e14_per_cm2": {"Be": 3.63, "P": 3.63}, "method": "Learned potentials made this structure. NEP89 quenched the two films, and PET-MAD relaxed them, and then, with every mass set to 25 u, melted the middle of the stack at 5000 K, held it at 3200 K for 4.5 ps, cooled it to 1400 K in 9 ps and then to 100 K, and relaxed it. r²SCAN at 500 eV (PAW, Γ point, dipole correction) then relaxed it for up to 12 steps, towards 0.12 eV/Å. Atoms tagged 0 stayed where the potentials put them, and those tagged 2 moved as one body. The undoped stacks' and crystalline oxides' values were calculated beforehand in the DFT code, with the same PAW files. A threshold shift is the vacuum step of a blank, which is the same stack with a layer of HfO₂, less this stack's. In trials with P alone, no chain of bonds joined the silica to the hafnia in 3 of 16 cells. The shift of such a cell is that of two separate faces with the oxide between them, and not of a bonded gate stack.", "check_against_measurements": "This method missed its check: for six elements, differences between mean shifts were 0.32 V off, where 0.25 was allowed and predicting no change gives 0.44. That supports a large change's direction, and not its size. The other quantities are unchecked. No measured shift was compared for Be. No measured shift was compared for P.", "limits": "There is no silicon channel, gate metal or fixed charge, and the layer was put at the interface by hand. The potentials have no explicit long-range electrostatics. PET-MAD's energies favour large dipoles more than r²SCAN's do, so it probably exaggerates differences between layers. The slab's free faces can set its gap. The melt's height is fixed by an assumed volume for each oxide, which the added thickness mostly repeats.", "note": "This is one small glass. Its step scatters from glass to glass by 0.6 to 1.2 V, depending on the layer, so only the mean of many is a prediction. A state's shares are as the DFT code divides it among the atoms, and another division would give other shares.", "zero_of_the_shifts": "The blank only adds HfO₂ to HfO₂, which should shift nothing, yet its vacuum step lies 0.26 ± 0.05 V from that of the stack with no layer, for an unknown cause. So the zero of these shifts is unsure by about that much, and those from the blank were mostly more negative than the measured ones. This layer's mean shift is negative from the blank and positive from the stack with no layer, so the calculation doesn't show which way it moves a threshold.", "threshold_shift_of_all_cells_V": {"mean": -0.254, "standard_error": 0.106, "cells": 126, "mean_from_the_stack_with_no_layer": 0.026}, "r2SCAN": {"vacuum_step_hafnia_less_silica_eV": 0.302, "slab_gap_eV": 3.805, "highest_filled_state_shares": {"O": 0.94, "Si": 0.0, "Hf": 0.06, "P": 0.0, "Be": 0.0}, "lowest_empty_state_shares": {"O": 0.71, "Si": 0.28, "Hf": 0.01, "P": 0.0, "Be": 0.01}, "threshold_shift_V": -1.641, "largest_force_left_eV_per_angstrom": 0.098, "dopants": {"Be": {"effective_coordination_number": 2.71, "oxygen_bond_angstrom": 1.538, "share_of_its_oxygens_on_Si": 0.45, "share_of_its_oxygens_on_Hf": 0.27}, "P": {"effective_coordination_number": 3.93, "oxygen_bond_angstrom": 1.535, "share_of_its_oxygens_on_Si": 0.38, "share_of_its_oxygens_on_Hf": 0.38}}, "Si_O_Si_bridges": 42, "oxygens_on_one_Si": 12, "O_O_bonds": 0}, "structure_from_the_learned_potentials": {"cell_angstrom": [10.5, 10.5, 29.0], "elements": "O Si O O O O Si O O O Si O O O Si O O Si O Si O Si O O O Si O Si Si O Si Si O O O O Si O O O O O Si O O O O O Si Si Si Si O O O O O O O O Si O O Si Si Si O O Si O Si O Hf O O O Hf Hf Hf O O O Hf Hf O O O Hf Hf O O Hf O O O O Hf O O Hf Hf Hf O O O O O O Hf O Hf O O O O O Hf O Hf Hf O Hf O Hf O O O O O O Hf O Hf O O O O O Hf Hf O O O O P P O P Be O Be O O O O O O O O Be O O O Be O P", "tags": "1010111101100101101110101000101111011100001000010010101001000001011011002222222111221221121211111221122211222111212121212121212122112212121112111111111111111111111111", "positions_angstrom": [[3.58, 2.338, 15.582], [9.276, 6.598, 8.809], [1.653, 9.284, 10.442], [2.996, 5.014, 5.092], [6.37, 2.811, 10.584], [8.326, 6.878, 13.1], [0.745, 6.096, 12.549], [6.972, 8.484, 14.822], [1.563, 6.036, 6.822], [8.589, 6.551, 10.344], [0.32, 9.027, 11.286], [9.256, 2.443, 7.376], [2.486, 1.594, 8.816], [6.957, 0.531, 15.026], [8.118, 1.306, 7.265], [8.529, 1.326, 11.144], [4.624, 4.238, 12.069], [5.619, 5.34, 8.363], [3.123, 0.694, 11.454], [3.171, 9.865, 10.512], [9.997, 2.218, 13.17], [3.418, 9.474, 7.346], [2.874, 4.834, 15.025], [8.483, 7.932, 8.29], [4.277, 8.9, 11.24], [4.455, 5.193, 5.794], [5.246, 6.572, 5.432], [1.819, 4.564, 6.159], [5.751, 9.412, 11.676], [4.248, 5.209, 7.452], [2.585, 3.289, 14.787], [1.527, 2.617, 9.663], [0.599, 7.596, 12.011], [2.148, 5.36, 12.274], [0.328, 7.123, 8.755], [6.869, 8.342, 11.317], [8.006, 7.242, 14.671], [2.549, 3.544, 10.516], [0.644, 3.569, 8.663], [4.739, 2.2, 7.509], [10.146, 8.079, 6.381], [4.772, 8.794, 6.77], [8.501, 5.832, 11.881], [6.522, 4.073, 7.843], [7.016, 1.912, 6.231], [3.622, 9.763, 8.948], [6.17, 6.789, 7.89], [6.133, 0.274, 10.861], [5.922, 2.996, 6.752], [5.887, 7.631, 6.517], [7.122, 1.402, 10.3], [8.675, 8.676, 6.865], [9.433, 9.048, 10.527], [8.685, 10.321, 6.913], [0.519, 1.883, 10.698], [0.257, 4.085, 6.056], [2.465, 3.141, 6.68], [7.262, 4.825, 11.888], [2.119, 8.528, 7.199], [7.323, 1.287, 8.68], [10.026, 3.853, 7.509], [3.101, 0.407, 6.613], [5.366, 3.873, 5.492], [5.946, 4.252, 11.128], [0.922, 7.451, 7.262], [10.0, 1.288, 11.804], [9.994, 5.189, 12.003], [9.201, 5.213, 7.91], [3.025, 4.03, 11.963], [5.516, 5.274, 9.946], [3.167, 1.871, 7.36], [7.318, 8.254, 6.027], [9.79, 2.387, 22.379], [8.436, 9.391, 23.839], [3.185, 5.887, 23.849], [8.435, 5.887, 23.841], [9.803, 5.886, 22.372], [7.134, 4.134, 23.478], [9.803, 9.388, 22.37], [1.8, 2.61, 19.927], [2.47, 0.335, 14.201], [4.482, 9.102, 20.164], [1.888, 7.637, 23.479], [7.14, 7.638, 23.47], [1.689, 5.926, 20.066], [8.377, 0.651, 21.889], [5.986, 2.389, 23.907], [0.332, 2.186, 18.536], [8.19, 7.443, 19.712], [3.127, 4.13, 21.898], [2.338, 4.822, 17.949], [1.881, 0.639, 23.486], [7.602, 3.854, 17.571], [2.14, 9.782, 19.575], [9.613, 5.993, 20.258], [5.567, 9.78, 13.284], [5.302, 9.133, 18.342], [0.733, 2.387, 23.908], [5.656, 4.135, 22.094], [6.924, 5.731, 17.437], [8.2, 3.799, 19.651], [4.551, 5.888, 22.376], [0.407, 4.135, 22.096], [5.995, 5.892, 23.899], [2.723, 2.856, 13.129], [9.731, 2.274, 20.273], [3.139, 7.639, 21.895], [5.655, 0.641, 22.094], [4.539, 2.389, 22.386], [4.311, 0.416, 17.994], [3.196, 1.13, 19.577], [4.219, 5.951, 20.232], [5.996, 9.386, 23.9], [0.914, 8.015, 18.756], [5.666, 7.639, 22.082], [8.881, 1.711, 17.953], [7.134, 0.64, 23.478], [6.593, 7.606, 18.288], [4.55, 9.389, 22.378], [3.224, 0.517, 16.273], [3.177, 2.39, 23.867], [2.912, 7.566, 19.848], [8.378, 4.128, 21.89], [0.257, 5.952, 18.539], [0.744, 5.891, 23.903], [2.126, 1.553, 17.739], [3.184, 9.39, 23.85], [7.132, 2.268, 20.03], [0.407, 0.642, 22.095], [3.126, 0.651, 21.9], [3.27, 5.94, 16.699], [5.047, 5.356, 17.009], [1.882, 4.134, 23.485], [8.427, 2.389, 23.858], [0.529, 6.194, 14.16], [0.418, 7.638, 22.086], [7.158, 5.522, 19.567], [8.39, 7.64, 21.885], [8.292, 0.642, 19.687], [3.056, 4.312, 19.862], [1.854, 9.59, 17.017], [0.743, 9.385, 23.902], [10.166, 4.065, 18.34], [0.018, 10.487, 18.477], [0.446, 7.382, 15.171], [10.213, 2.059, 14.728], [10.497, 0.6, 15.025], [1.159, 9.496, 18.384], [1.071, 10.146, 14.339], [7.473, 6.028, 15.512], [8.343, 2.68, 16.893], [3.656, 7.622, 17.943], [0.134, 10.34, 12.34], [4.935, 9.651, 15.75], [9.451, 7.752, 15.309], [4.331, 2.639, 20.177], [0.982, 2.936, 15.074], [1.064, 6.782, 16.434], [6.853, 10.118, 18.905], [2.857, 1.064, 12.887], [9.076, 2.677, 15.483], [9.012, 6.782, 17.97], [1.155, 8.589, 14.611], [8.159, 8.266, 10.59], [9.092, 9.247, 20.247], [6.149, 9.84, 14.754]]}, "structure_after_r2SCAN": {"cell_angstrom": [10.5, 10.5, 29.0], "elements": "O Si O O O O Si O O O Si O O O Si O O Si O Si O Si O O O Si O Si Si O Si Si O O O O Si O O O O O Si O O O O O Si Si Si Si O O O O O O O O Si O O Si Si Si O O Si O Si O Hf O O O Hf Hf Hf O O O Hf Hf O O O Hf Hf O O Hf O O O O Hf O O Hf Hf Hf O O O O O O Hf O Hf O O O O O Hf O Hf Hf O Hf O Hf O O O O O O Hf O Hf O O O O O Hf Hf O O O O P P O P Be O Be O O O O O O O O Be O O O Be O P", "tags": "1010111101100101101110101000101111011100001000010010101001000001011011002222222111221221121211111221122211222111212121212121212122112212121112111111111111111111111111", "positions_angstrom": [[3.764, 2.313, 15.384], [9.276, 6.598, 8.809], [1.617, 9.275, 10.352], [2.996, 5.014, 5.092], [6.368, 2.78, 10.58], [8.447, 6.915, 12.952], [0.766, 6.044, 12.403], [7.144, 8.434, 14.719], [1.563, 6.036, 6.822], [8.57, 6.504, 10.296], [0.29, 8.988, 11.198], [9.256, 2.443, 7.376], [2.486, 1.594, 8.816], [7.125, 0.484, 14.71], [8.118, 1.306, 7.265], [8.516, 1.302, 11.137], [4.641, 4.209, 12.048], [5.619, 5.34, 8.363], [3.106, 0.681, 11.384], [3.133, 9.84, 10.49], [10.17, 2.192, 13.06], [3.418, 9.474, 7.346], [2.982, 4.796, 14.78], [8.483, 7.932, 8.29], [4.219, 8.857, 11.212], [4.455, 5.193, 5.794], [5.246, 6.572, 5.432], [1.819, 4.564, 6.159], [5.724, 9.332, 11.58], [4.248, 5.209, 7.452], [2.692, 3.241, 14.673], [1.526, 2.606, 9.645], [0.593, 7.531, 11.851], [2.19, 5.362, 12.137], [0.328, 7.123, 8.755], [6.797, 8.25, 11.146], [8.186, 7.213, 14.55], [2.575, 3.524, 10.456], [0.644, 3.569, 8.663], [4.739, 2.2, 7.509], [10.146, 8.079, 6.381], [4.772, 8.794, 6.77], [8.542, 5.777, 11.821], [6.522, 4.073, 7.843], [7.016, 1.912, 6.231], [3.622, 9.763, 8.948], [6.17, 6.789, 7.89], [6.118, 0.222, 10.814], [5.922, 2.996, 6.752], [5.887, 7.631, 6.517], [7.111, 1.369, 10.301], [8.675, 8.676, 6.865], [9.395, 8.998, 10.449], [8.685, 10.321, 6.913], [0.49, 1.833, 10.596], [0.257, 4.085, 6.056], [2.465, 3.141, 6.68], [7.282, 4.802, 11.874], [2.119, 8.528, 7.199], [7.323, 1.287, 8.68], [10.026, 3.853, 7.509], [3.101, 0.407, 6.613], [5.366, 3.873, 5.492], [5.964, 4.225, 11.126], [0.922, 7.451, 7.262], [10.015, 1.236, 11.733], [10.026, 5.109, 11.866], [9.201, 5.213, 7.91], [3.046, 4.009, 11.904], [5.534, 5.253, 9.941], [3.167, 1.871, 7.36], [7.318, 8.254, 6.027], [10.068, 2.275, 22.108], [8.714, 9.279, 23.568], [3.463, 5.774, 23.578], [8.713, 5.774, 23.57], [10.081, 5.774, 22.101], [7.412, 4.022, 23.207], [10.081, 9.276, 22.099], [2.036, 2.519, 19.687], [2.57, 0.296, 14.107], [4.754, 8.996, 19.9], [2.166, 7.524, 23.208], [7.418, 7.525, 23.199], [1.94, 5.815, 19.791], [8.655, 0.539, 21.618], [6.264, 2.277, 23.636], [0.557, 2.11, 18.288], [8.427, 7.33, 19.462], [3.405, 4.017, 21.627], [2.591, 4.721, 17.669], [2.159, 0.527, 23.215], [7.767, 3.749, 17.387], [2.384, 9.66, 19.336], [9.861, 5.873, 19.99], [5.62, 9.609, 13.195], [5.547, 9.06, 18.07], [1.011, 2.275, 23.637], [5.934, 4.022, 21.823], [7.133, 5.624, 17.241], [8.429, 3.699, 19.436], [4.829, 5.775, 22.105], [0.685, 4.022, 21.825], [6.273, 5.78, 23.628], [2.717, 2.805, 13.014], [9.977, 2.175, 20.007], [3.418, 7.527, 21.624], [5.933, 0.529, 21.823], [4.817, 2.276, 22.114], [4.514, 0.346, 17.825], [3.415, 1.03, 19.408], [4.47, 5.84, 19.95], [6.274, 9.273, 23.629], [1.118, 7.921, 18.513], [5.944, 7.526, 21.811], [9.114, 1.609, 17.692], [7.412, 0.528, 23.206], [6.815, 7.508, 18.074], [4.828, 9.276, 22.107], [3.44, 0.492, 16.128], [3.455, 2.278, 23.596], [3.162, 7.459, 19.594], [8.656, 4.016, 21.619], [0.486, 5.833, 18.286], [1.022, 5.778, 23.632], [2.342, 1.481, 17.505], [3.462, 9.278, 23.579], [7.381, 2.157, 19.802], [0.685, 0.529, 21.824], [3.404, 0.538, 21.628], [3.5, 5.884, 16.451], [5.268, 5.278, 16.695], [2.16, 4.022, 23.214], [8.705, 2.277, 23.587], [0.548, 6.125, 14.007], [0.696, 7.526, 21.815], [7.38, 5.428, 19.356], [8.668, 7.527, 21.614], [8.526, 0.531, 19.412], [3.312, 4.209, 19.593], [2.06, 9.515, 16.781], [1.021, 9.272, 23.63], [10.381, 3.962, 18.036], [0.263, 10.408, 18.275], [0.587, 7.328, 15.002], [10.337, 2.002, 14.616], [10.595, 0.539, 14.914], [1.384, 9.397, 18.163], [1.224, 10.075, 14.361], [7.696, 5.937, 15.306], [8.515, 2.606, 16.711], [3.877, 7.538, 17.681], [0.105, 10.283, 12.232], [5.175, 9.609, 15.655], [9.614, 7.768, 15.18], [4.578, 2.532, 19.906], [1.106, 2.852, 15.03], [1.247, 6.722, 16.226], [7.107, 10.082, 18.505], [2.876, 1.067, 12.814], [9.164, 2.642, 15.28], [9.223, 6.638, 17.712], [1.31, 8.504, 14.394], [8.129, 8.214, 10.521], [9.304, 9.136, 19.96], [6.319, 9.771, 14.594]]}, "run_times": ["melt and quench of 2 cells with the learned potential PET-MAD, 64 runs (166 atoms): 2,256 to 5,092 s each on 4 vCPUs (AMD EPYC, Intel Xeon).", "r²SCAN relaxation, 126 runs (166 atoms): 120 to 810 s each on 16 vCPUs (AMD EPYC, Intel Xeon).", "HSE06 single point, 4 runs (166 atoms): 592 to 668 s each on 16 vCPUs (AMD EPYC, Intel Xeon)."]}